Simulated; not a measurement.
{"formula": "Ba3GeO", "space_group": "Imma", "property": "band gap under pressure", "method": {"name": "r²SCAN+rVV10, from cells of slightly less and more volume with the shape and atoms relaxed, at 0 K", "program": "dft", "known_error": "In our tests of r²SCAN on nine mostly stiff crystals without moments, the gap's dE/d ln V was on average 1.0 eV from the measured one and its dE/dP 7 meV per GPa, though a soft crystal's error per GPa can be many times that."}, "caution": "Some of these results are doubtful; see the notes after them.", "values": {"gap_slope_with_pressure_meV_per_GPa": -26.1, "gap_slope_with_log_volume_eV": 1.11, "least_direct_gap_slope_with_log_volume_eV": 1.11, "hydrostatic_bulk_modulus_GPa": 42.6}, "structure": {"cell": {"a": 7.532, "b": 10.717, "c": 7.544}, "sites": [["Ba", "4e", 0, 0.25, 0.0784], ["Ba", "8g", 0.25, 0.5405, 0.25], ["Ge", "4e", 0, 0.25, 0.5109], ["O", "4a", 0, 0, 0]], "relaxed_in": "r²SCAN+rVV10", "starting_structure": "a calculated one from the Alexandria database"}, "ground_state": {"method": "r²SCAN+rVV10", "program": "dft", "energy_above_hull_meV_per_atom": 0, "band_gap_eV": 0.19, "magnetic_order": "none"}, "notes_on_the_results": {"notes": ["With 1% less and more volume (steps of 0.01 in ln V), and the shape and atoms relaxed, the pressure changes by +0.44 and −0.42 GPa, which is a bulk modulus of 42.6 GPa. Each 1% of volume changes a by 0.34%, b by 0.40% and c by 0.26%.", "The r²SCAN+rVV10 gap changes by −11 meV when squeezed and by +11 meV when stretched, so dE/d ln V is 1.11 eV and dE/dP is −26.1 meV per GPa.", "The gap stays direct, so the least direct gap has nearly the same slope.", "Its elastic constants didn't settle whether the structure is mechanically stable, and these results are for it with its symmetry kept.", "The remaining notes are on the crystal's structure and ground state.", "In r²SCAN+rVV10, a gap as narrow as this crystal's is often half the real one, or less."]}, "run_times": {"this_property": ["r²SCAN+rVV10 relaxation in a fixed cell, 6 runs (10 atoms, 5×5×5 k-mesh): from 9 s (2 steps) to 13 s (4 steps) on 16 vCPUs (AMD EPYC), summing to 66 s.", "r²SCAN+rVV10 single point with band energies, 3 runs (10 atoms, 72 k-points, bands at 92 k-points): 10 to 11 s each on 16 vCPUs (AMD EPYC), summing to 32 s.", "Together these used 26 vCPU-minutes."]}}